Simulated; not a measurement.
{"formula": "Ra2CuPoO6", "space_group": "I4/mmm", "property": "effective masses", "method": {"name": "r²SCAN without spin–orbit coupling or phonons, as the bare bands' conductivity masses, averaged over each edge's carriers at 300 K", "program": "The DFT code and BoltzTraP2 26.3.1", "known_error": "We have no test on magnets, whose masses depend strongly on the functional."}, "notes": ["A carrier's mass is the harmonic mean over directions.", "The distance to the next band is the least at one k-point, among the states within 0.1 eV of the edge.", "The masses are averaged over magnetic domains.", "The moments are held in their order, which a real crystal may have lost at 300 K. Another order, even of nearly the same energy, can halve or double a heavy mass.", "The remaining notes are on the crystal's structure and ground state.", "Nearly all the compounds of Po and Ra from which the hull is built are copies of like elements' compounds, so a missing competing phase is likelier than usual.", "Without spin–orbit coupling, the gap in r²SCAN of a compound of Pb, Bi or Po can be far wider than the real one, as it is in PbTe and Bi₂Te₃.", "r²SCAN can choose the wrong magnetic order, or give one to a crystal that really has none."], "caution": "Some of these results are doubtful; see the notes after them.", "values": {"electron_mass_mₑ": 0.45, "electron_masses_by_direction_mₑ": {"in the ab plane": 0.49, "along c": 0.38}, "electron_density_of_states_mass_mₑ": 0.67, "effective_density_of_conduction_states_at_300_K_per_cm3": 1.4e+19, "distance_to_the_next_conduction_band_of_its_spin_eV": 0.86, "hole_mass_mₑ": 1.3, "hole_masses_by_direction_mₑ": {"in the ab plane": 2.1, "along c": 0.77}, "hole_density_of_states_mass_mₑ": 2.1, "effective_density_of_valence_states_at_300_K_per_cm3": 7.6e+19, "distance_to_the_next_valence_band_of_its_spin_eV": 0.16}, "structure": {"cell": {"a": 5.773, "c": 9.005}, "sites": [["Ra", "4d", 0, 0.5, 0.25], ["Cu", "2a", 0, 0, 0], ["Po", "2b", 0, 0, 0.5], ["O", "4e", 0, 0, 0.2739], ["O", "8h", 0.2427, 0.2427, 0]], "relaxed_in": "r²SCAN", "starting_structure": "a guess, made by putting other elements into another crystal's structure, with its cell estimated from like compounds, by learned potentials and a fit to DFT's volumes"}, "ground_state": {"method": "r²SCAN", "program": "dft", "energy_above_hull_meV_per_atom": 11, "magnetic_order": "antiferromagnetic"}, "notes_on_the_results": {"notes": ["HSE06 puts a band edge in another valley, so the masses may differ from these.", "The gap of these bands, 0.13 eV, is well under HSE06's, 0.87, but HSE06 can overstate the gaps of such compounds, so either may be the nearer.", "The magnetic cell is twice as large as the crystal's primitive cell. That folds the bands, so the next band can be the same one, brought from another wavevector.", "The remaining notes are on the crystal's structure and ground state.", "The crystal's relaxation began in space group I4/m with 10 atoms in the primitive cell, and ended within 0.03 Å of the higher symmetry of space group I4/mmm.", "The crystal lies 11 meV per atom above another structure of this formula, one built by analogy with a form of Ba₂CuTeO₆, in space group C2/m.", "Against the structure on which the magnetic orders were first compared, the lowest one's relaxation strains the crystal by up to 2.1% and shifts atoms by up to 0.06 Å."]}, "run_times": {"this_property": ["r²SCAN single point with band energies, 6 runs (20 atoms, 300 k-points, spin-polarised): from 1.9 min (bands at 57 k-points) to 4.7 min (bands at 320 k-points) on 16 vCPUs (Intel Xeon), summing to 21 min.", "BoltzTraP2, band interpolation and Boltzmann transport (20 atoms, 6 bands, 733 irreducible k-points): 26 s on 4 vCPUs (Intel Xeon).", "Together these used 5.6 vCPU-hours."]}}